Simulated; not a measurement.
{"formula": "BaAl4O7", "space_group": "Pnma", "property": "doping limits", "method": {"name": "r²SCAN supercells of the charged native defects, at one k-point, corrected for their size, and set against HSE06's band edges", "program": "VASP 6.6.1, with our DFT code for the band edges and the permittivity, and pydefect 0.10.1 for the correction", "known_error": "Where two crystals' limits differed by 0.75 eV or more, the one with the lower value had reached the higher measured carrier density in 26 of 26 p-type pairs, mostly against three oxides, and 36 of 47 n-type ones, and in wide gaps the limits can be too hopeful by 0.7 eV or more."}, "notes": ["The limits are from vacancies of Ba, Al and O; interstitial Ba, Al and O; the antisites O on Ba, O on Al, Ba on O, Al on O and Al on Ba. Of the sites of O, only three were calculated. Net charges are in brackets, with any spin. With its electrons paired, each is taken at its usual charges, or, if it has none, at growing charges of both signs, up to one that is too great for it, and beyond 4 only as far as its ions' full charges lead. Unpaired electrons are tried where one of those states has a level for them. A listed state needn't be the defect's stable one anywhere in the gap, and at a high charge may include carriers that the host traps beside it. The supercell has 96 atoms, and its images lie 9.8 Å apart. There, at one mean-value k-point, away from Γ, VASP relaxed 105 defect structures with PBEsol, and then, with r²SCAN, each defect's best at each charge that it held. A relaxation stops, often at its first step in the second functional, once it is predicted to gain under 4 meV more in the first or 8 meV in the second, and that gain is counted. One that runs out of steps may have up to 50 meV left. The size correction (after Kumagai and Oba) uses a static permittivity of 8.6 to 16.8 by axis.", "A limit is the Fermi level at which the first of these native defects costs nothing, and says nothing of whether a dopant dissolves or is shallow.", "The remaining notes are on the crystal's structure and ground state.", "The gap in r²SCAN is typically 20 to 30% too narrow, by our tests."], "caution": "Some of these results are doubtful; see the notes after them.", "structure": {"cell": {"a": 10.264, "b": 12.891, "c": 4.898}, "sites": [["Ba", "4c", 0.1664, 0.25, 0.2266], ["Al", "8d", 0.0922, 0.6319, 0.2937], ["Al", "8d", 0.1569, 0.0016, 0.7997], ["O", "4c", 0.3384, 0.25, 0.7082], ["O", "8d", 0.0693, 0.1162, 0.8024], ["O", "8d", 0.1097, 0.6134, 0.6454], ["O", "8d", 0.1899, 0.5312, 0.1453]], "relaxed_in": "r²SCAN", "starting_structure": "a calculated one from the Materials Project"}, "values": {"host_band_gap_eV": 6.03, "p_type_limit_above_valence_band_eV": null, "n_type_limit_below_conduction_band_eV": -0.05, "growth_for_these_limits": "the best for each doping", "are_only_lower_bounds": true}, "ground_state": {"method": "r²SCAN", "program": "our DFT code", "energy_above_hull_meV_per_atom": 40, "magnetic_order": "none"}, "notes_on_the_results": {"notes": ["Aligned by the mean electrostatic potential, HSE06's valence-band top lies 0.82 eV below r²SCAN's, and its conduction-band bottom 0.17 eV above r²SCAN's, whose gap is 5.05 eV with the supercell's settings. The chemical potentials are bounded by the crystal's competing phases, calculated in our DFT code with r²SCAN at 0 K, and by O₂ at 1000 K and 1 bar, with free energies from CODATA and the NIST-JANAF tables. Any lower form of its own formula is ignored. These energies put the crystal 40 meV per atom above its competing phases of other formulas, so it is taken as level with them, which narrows the chemical potentials' range or fixes them.", "p-type limit: not settled, since the whole cell rearranged around one form of Al on O (5+), which might pin first. The structures that did settle put it at 1.38 eV or more, counted from the valence-band top into the gap. With the Fermi level at that value, Ba on O (4+) costs nothing. This is with chemical potentials, counted from the elements at 0 K, of −5.60 eV for Ba, −6.66 eV for Al and −1.10 eV for O, in equilibrium with O₂ gas at 1000 K and 1 bar, solid Ba₂Al₆O₁₁ (structure by analogy) and solid Ba₇Al₆₄O₁₀₃ from the Materials Project. The limit depends on how stable solid Ba₂Al₆O₁₁ really is, for which only a predicted structure was used.", "In that growth, with the Fermi level at the valence-band top, the formation energies, in the order in which the donors would pin it, are −5.52 eV for Ba on O (4+), −2.68 eV for the O vacancy (2+), −3.17 eV for interstitial Al (3+), −3.52 eV for Al on O (5+), −0.58 eV for interstitial Ba (2+), −0.06 eV for Al on O (4+, spin 1/2), 1.18 eV for interstitial Al (2+, spin 1/2), 2.34 eV for Al on O (3+), 2.44 eV for Ba on O (3+, spin 1/2), 1.55 eV for Al on Ba (+), 1.75 eV for the O vacancy (+, spin 1/2), 4.72 eV for Ba on O (2+), 5.89 eV for Al on O (2+, spin 1/2), 4.58 eV for interstitial Ba (+, spin 1/2), 5.47 eV for O on Al (+), 10.11 eV for Al on O (+) and 10.11 eV for Ba on O (+, spin 1/2). For a lower form of Al on O (4+, spin 1/2) and a lower form of Al on Ba (+) there is only a rough estimate from PBEsol, by which each would pin the Fermi level later. Ba on O (4+) has 6 O at 2.67 to 2.96 Å and 2 Al at 3.13 Å, where O had 2 Al at 1.73 Å and 4 O at 2.85 to 2.93 Å, and lies 0.6 Å off the site, and 2 Al atoms have moved 1.3 Å away from the defect's site.", "n-type limit: −0.05 eV, counted from the conduction-band bottom into the gap, and so inside the band. Only with the Fermi level there would interstitial O (2−) cost nothing. In a gap this wide, the error in that edge leaves it open whether n-type doping is hindered. This is with chemical potentials, counted from the elements at 0 K, of −1.20 eV for Ba, −0.05 eV for Al and −5.50 eV for O, in equilibrium with solid Ba₂Al₆O₁₁ (structure by analogy), solid Ba₇Al₆₄O₁₀₃ from the Materials Project and solid BaAl₄ from the Materials Project. The limit depends on how stable solid Ba₂Al₆O₁₁ really is, for which only a predicted structure was used.", "In that growth, with the Fermi level at the conduction-band bottom, the formation energies, in the order in which the acceptors would pin it, are 0.10 eV for interstitial O (2−), 0.28 eV for the Ba vacancy (2−), 0.74 eV for the Al vacancy (3−), 1.75 eV for O on Al (5−), 2.96 eV for Al on O (3−), 4.27 eV for O on Al (4−, spin 1/2), 4.10 eV for O on Ba (3−, spin 1/2), 3.74 eV for Al on O (2−, spin 1/2), 4.28 eV for the Al vacancy (2−, spin 1/2), 8.85 eV for Ba on O (4−), 6.67 eV for O on Al (3−), 8.00 eV for Ba on O (3−, spin 1/2), 3.39 eV for interstitial O (−, spin 1/2), 7.09 eV for O on Ba (2−), 3.59 eV for Al on O (−), 9.70 eV for O on Al (2−, spin 1/2), 5.71 eV for the Ba vacancy (−, spin 1/2), 12.56 eV for O on Ba (−, spin 1/2) and 13.46 eV for O on Al (−). Where a defect costs more at a greater charge, by these energies it never takes that charge with the Fermi level in the gap. For O on Ba (4−), Ba on O (2−) and a lower form of Al on O (3−) there is only a rough estimate from PBEsol, by which each would pin the Fermi level later. Interstitial O (2−) has 3 Al at 1.84 to 1.93 Å.", "HSE06 often falls short in a gap this wide. DD-RSH-CAM, a hybrid whose exact exchange follows the crystal's screening in r²SCAN, puts the band edges 8.4 eV apart, by our DFT code and without spin–orbit coupling. In oxides that is often 0.5 eV or more too wide. With its edges in place of HSE06's, the same defects would give an n-type limit of 0.59 eV. That can't be trusted across so large a difference, but the limits from HSE06 are probably too hopeful.", "O on Ba (2+), O on Ba (+), O on Al (3+) and O on Al (2+) are left out, since each doesn't hold that charge here, and takes electrons from the valence band or from distant atoms. Whether a defect holds a charge was tested only in PBEsol or r²SCAN, so a state that is left out might be held with the Fermi level between r²SCAN's band edge and HSE06's. One of the runs for each of O on Ba (2+) and O on Al (−) gave no usable energy, so a cheaper form may have been missed. A hole or an electron in a wide orbital that is made of a band's own states is taken to move with that band's edge from r²SCAN to HSE06. The formation energies above include that change, which is 0.82 eV for the Ba vacancy (−, spin 1/2) and 0.82 eV for O on Ba (−, spin 1/2).", "The remaining notes are on the crystal's structure and ground state.", "The crystal's relaxation began in space group Pmc2_1 with 48 atoms in the primitive cell, and ended within 0.03 Å of the higher symmetry of space group Pnma.", "Another structure of this formula, one built by analogy with a form of SrAl₄O₇, in space group C2/c, lies 24 meV per atom below the crystal."]}, "run_times": {"this_property": ["Our DFT code, r²SCAN single point (48 atoms, 16 k-points): 42 s on 4 vCPUs (Intel Xeon).", "Our DFT code, r²SCAN single point (48 atoms, 72 k-points): 41 s on 16 vCPUs (Intel Xeon).", "Our DFT code, HSE06 single point with band energies (48 atoms, 8 k-points, bands at 1 k-point): 91 s on 32 vCPUs (AMD EPYC).", "Our DFT code, r²SCAN single point with band energies (48 atoms, 32 k-points, bands at 4 k-points): 15 s on 16 vCPUs (AMD EPYC).", "Our DFT code, r²SCAN DFPT Γ-point phonons, permittivity and Born charges with their ground state (48 atoms, 16 k-points, further k-points of its own for the field's response): 4.8 min on 16 vCPUs (Intel Xeon).", "pydefect, finite-size charge corrections, 139 runs: 2 to 4 s each on 4 vCPUs, summing to 5.3 min.", "Our DFT code, r²SCAN DFPT permittivity and Born charges with their ground state (48 atoms, 16 k-points, further k-points of its own for the field's response): 36 s on 16 vCPUs (AMD EPYC).", "Our DFT code, RPA@r²SCAN dielectric matrix at one q-point with its ground state (48 atoms, 2 k-points, 2,704 empty bands, 100 eV screening cutoff): 3.2 min on 16 vCPUs (AMD EPYC).", "Our DFT code, DD-RSH-CAM single point (48 atoms, 8 k-points): 2.0 min on 32 vCPUs (AMD EPYC).", "Our DFT code, DD-RSH-CAM's screened stand-in single point with band energies (48 atoms, 8 k-points, bands at 1 k-point): 2.4 min on 32 vCPUs (AMD EPYC).", "Its runs, timed or not, include those on the perfect crystal, and any on an element, but not those behind its hull of competing phases."]}}